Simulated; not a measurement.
{"formula": "Ni3Ir2Zn2", "space_group": "C2/m", "property": "magnetic moments under pressure", "method": {"name": "r²SCAN, from cells of slightly less and more volume with the shape and atoms relaxed, at 0 K", "program": "dft", "known_error": "In our tests of r²SCAN on three strongly magnetic metals, the net moment's fall with pressure was within 12% of the measured one in two of them, but three times too small in YFe₂, and in 29 crystals whose d ln m/d ln V was 1 or more, another meta-GGA found no magnetic order in half, and typically differed by a factor of two in the rest."}, "notes": ["The values leave out spin–orbit coupling.", "The remaining notes are on the crystal's structure and ground state.", "r²SCAN can give a metal moments that are too large, or that the real one lacks, and can choose the wrong order."], "caution": "Some of these results are doubtful; see the notes after them.", "structure": {"cell": {"a": 8.13, "b": 3.723, "c": 5.814, "beta": 98.68}, "sites": [["Ni", "2a", 0, 0, 0], ["Ni", "4i", 0.4317, 0, 0.2834], ["Ir", "4i", 0.2867, 0, 0.8618], ["Zn", "4i", 0.1401, 0, 0.4282]], "relaxed_in": "r²SCAN", "starting_structure": "a calculated one from the Alexandria database"}, "values": {"log_moment_slope_with_log_volume": null, "hydrostatic_bulk_modulus_GPa": 197}, "ground_state": {"method": "r²SCAN", "program": "dft", "energy_above_hull_meV_per_atom": 69, "magnetic_order": "ferromagnetic", "kind_of_order_is_decided_in_this_method": false}, "notes_on_the_results": {"notes": ["With 2% less and more volume (steps of 0.02 in ln V), and the shape and atoms relaxed, in the same magnetic order, the pressure changes by +4.05 and −3.85 GPa, which is a bulk modulus of 197 GPa. Each 1% of volume changes a by 0.41%, b by 0.34% and c by 0.23%, and the angles too.", "The integral of the spin density's size, which is 0.40 μB per atom, changes by −17.31% when squeezed and by +9.35% when stretched. Those make no single slope, as where the spin state changes. The squeezed side alone gives a d ln m/d ln V of 8.66 and the stretched side 4.68, and neither counts as a result.", "The remaining notes are on the crystal's structure and ground state.", "The magnetic order is undecided, since the lowest states are too close to rank with confidence."]}, "run_times": {"this_property": ["r²SCAN relaxation in a fixed cell, 9 runs (7 atoms, 980 k-points, spin-polarised): from 21 s (2 steps) to 77 s (4 steps) on 16 vCPUs, summing to 6.2 min."]}}